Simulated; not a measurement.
{"formula": "C9H13CuIN9S3", "space_group": "P-1", "property": "band gap", "method": {"name": "HSE06, without phonons or spin–orbit coupling, but for the values that name the coupling", "program": "dft", "known_error": "In our tests on 80 compounds of Cu or Ag, HSE06 missed the measured gap by 0.35 eV on average, and was usually too narrow."}, "notes": ["The change that spin–orbit coupling makes to the gap is from HSE06 made self-consistent with it.", "Coordinates of k are in the reciprocal axes of the conventional cell."], "structure": {"cell": {"a": 6.923, "b": 10.786, "c": 11.703, "alpha": 104.56, "beta": 92.56, "gamma": 98.91}, "sites": [["Cu", "2i", 0.1921, 0.0377, 0.0226], ["C", "2i", 0.0647, 0.7207, 0.5934], ["C", "2i", 0.1017, 0.8076, 0.7857], ["C", "2i", 0.1061, 0.4139, 0.282], ["C", "2i", 0.2332, 0.0231, 0.2762], ["C", "2i", 0.2577, 0.566, 0.0295], ["C", "2i", 0.2663, 0.0812, 0.4988], ["C", "2i", 0.4003, 0.2132, 0.3614], ["C", "2i", 0.4437, 0.771, 0.1681], ["C", "2i", 0.4749, 0.27, 0.0119], ["N", "2i", 0.0167, 0.6998, 0.6993], ["N", "2i", 0.1727, 0.8345, 0.607], ["N", "2i", 0.1936, 0.8876, 0.7264], ["N", "2i", 0.2913, 0.0804, 0.1925], ["N", "2i", 0.3007, 0.1054, 0.3844], ["N", "2i", 0.3666, 0.1588, 0.9523], ["N", "2i", 0.3961, 0.2008, 0.2467], ["N", "2i", 0.4054, 0.6826, 0.0602], ["N", "2i", 0.4178, 0.1326, 0.8382], ["H", "2i", 0.0112, 0.6529, 0.509], ["H", "2i", 0.0156, 0.4726, 0.2472], ["H", "2i", 0.1124, 0.0815, 0.5142], ["H", "2i", 0.1835, 0.4702, 0.3666], ["H", "2i", 0.1138, 0.5937, 1.0425], ["H", "2i", 0.2862, 0.504, 0.0868], ["H", "2i", 0.2144, 0.382, 0.2218], ["H", "2i", 0.2809, 0.9784, 0.7624], ["H", "2i", 0.265, 0.5161, -0.0632], ["H", "2i", 0.3034, -0.0126, 0.501], ["H", "2i", 0.3551, 0.1591, 0.5668], ["H", "2i", 0.4697, 0.298, 0.4297], ["H", "2i", 0.4751, 0.3139, 0.1059], ["S", "2i", 0.0829, 0.8311, 0.9338], ["S", "2i", 0.0923, 0.8701, 0.2524], ["S", "2i", 0.3119, 0.7621, 0.2896], ["I", "2i", 0.3538, 0.434, 0.6839]], "relaxed_in": "r²SCAN+rVV10", "starting_structure": "a measured one from the Crystallography Open Database"}, "values": {"band_gap_eV": 2.48, "gap_type": "direct", "valence_top_at": "Γ", "conduction_bottom_at": "Γ", "least_direct_gap_eV": 2.48, "band_gap_with_spin_orbit_eV": 2.47, "least_direct_gap_with_spin_orbit_eV": 2.47}, "ground_state": {"method": "r²SCAN+rVV10", "program": "dft", "energy_above_hull_meV_per_atom": 229, "band_gap_eV": 1.44, "band_gap_with_spin_orbit_eV": 1.43, "magnetic_order": "none"}, "notes_on_the_results": {"notes": ["The valence bands are as high at the zone-boundary point k = (0.5, 0, −0.5), to within 0.01 eV.", "The remaining notes are on the crystal's structure and ground state.", "Its volume ends 6% smaller than in the measured structure from which it began. The calculation leaves out thermal and zero-point expansion."]}, "run_times": {"this_property": ["HSE06 single point with band energies, 2 runs (72 atoms): 26 s (6 k-points, bands at 1 k-point) and 48 s (12 k-points, bands at 6 k-points) on 32 vCPUs (AMD EPYC).", "HSE06+SOC single point with band energies (72 atoms, 6 k-points, bands at 1 k-point): 2.2 min on 32 vCPUs (AMD EPYC).", "Together these used 1.8 vCPU-hours."]}}